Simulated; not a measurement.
{"formula": "Ba2LaTaO6", "space_group": "Fm-3m", "property": "electric field gradients and quadrupole couplings", "method": {"name": "r²SCAN", "program": "dft", "known_error": "In our tests on 74 crystals, 83 quadrupole couplings of various elements lay typically 10% from the measured ones, and within 25% four times in five, though small ones can be far off."}, "notes": ["The gradients are for atoms at rest. Vzz is the tensor's principal value of largest size. A coupling is the size of eQVzz/h, for the isotope's tabulated quadrupole moment Q (Stone, IAEA, INDC(NDS)-0833, 2021).", "Spin–orbit coupling is left out, which can move the gradients at and beside Ta. In our tests it moved some heavy elements' by next to nothing, and Bi's in Bi₂Se₃ by over half.", "The remaining notes are on the crystal's structure and ground state.", "In a wide-gap oxide of Ti, V, Nb, Ta, Mo or W, the gap in r²SCAN is typically 0 to 15% below the measured edge of absorption, by our tests."], "structure": {"cell": {"a": 8.697}, "sites": [["Ba", "8c", 0.25, 0.25, 0.25], ["La", "4a", 0, 0, 0], ["Ta", "4b", 0.5, 0.5, 0.5], ["O", "24e", 0.2711, 0, 0]], "relaxed_in": "r²SCAN", "starting_structure": "a calculated one from the Open Quantum Materials Database"}, "values": {"sites": {"Ba": {"Vzz_1e21_V_per_m2": 0.0}, "La": {"Vzz_1e21_V_per_m2": 0.0}, "Ta": {"Vzz_1e21_V_per_m2": 0.0}, "O": {"Vzz_1e21_V_per_m2": -2.07, "asymmetry": 0.0, "Vzz_axis": "along ⟨100⟩ (towards a neighbouring Ta)", "isotope": "17O", "quadrupole_coupling_size_MHz": 1.28, "highest_NQR_line_MHz": 0.384}}}, "ground_state": {"method": "r²SCAN", "program": "dft", "energy_above_hull_meV_per_atom": 24, "magnetic_order": "none"}, "notes_on_the_results": {"notes": ["Among the atoms of O, Vzz lies along 3 different directions.", "By Löwdin's projections, O's p orbital along the axis of Vzz holds 1.65 electrons, and the two across it 1.66 each on average. These counts move charge from anions to cations, so they compare only between sites with like neighbours, and to about 0.03 electron. In our tests an imbalance of under 0.2 electron followed the gradient poorly.", "The remaining notes are on the crystal's structure and ground state.", "The crystal lies 24 meV per atom above another structure of this formula, one from the Materials Project in space group C2/m."]}, "run_times": {"this_property": ["r²SCAN single point with electric field gradients (10 atoms, 6×6×6 k-mesh): 4 s on 4 vCPUs (AMD EPYC).", "r²SCAN single point (10 atoms, 6×6×6 k-mesh): 5 s on 4 vCPUs (AMD EPYC).", "Together these used 36 vCPU-seconds."]}}